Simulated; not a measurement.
{"material": "amorphous SiO₂/largely crystalline HfO₂ with an oxide layer of Nb, at 10.9×10¹⁴ cations/cm²", "family": "thinner and thicker dipole layers between amorphous silica and largely crystalline hafnia", "design": {"dopant": "Nb", "codopant": null, "share": 50, "cations": 12}, "added_cations_1e14_per_cm2": {"Nb": 10.88}, "method": "Learned potentials made this structure. NEP89 quenched the two films, and PET-MAD relaxed them, and then, with every mass set to 25 u, melted the middle of the stack at 5000 K, held it at 3200 K for 4.5 ps, cooled it to 1400 K in 9 ps and then to 100 K, and relaxed it. r²SCAN at 500 eV (PAW, Γ point, dipole correction) then relaxed it for up to 12 steps, towards 0.12 eV/Å. Atoms tagged 0 stayed where the potentials put them, and those tagged 2 moved as one body. The undoped stacks' and crystalline oxides' values were calculated beforehand in the DFT code, with the same PAW files. A threshold shift is the vacuum step of a blank, which is the same stack with a layer of HfO₂, less this stack's. The blank's layer has as many cations as this one. What HSE06 adds to the blank is taken from a blank with eight. No cell was tested for whether bonds still join the silica to the hafnia.", "check_against_measurements": "At this dose the method failed its check. With La, Al and Y, mean shifts from the blank were 0.37 V off, where predicting no shift gives 0.29, though the three came out in the measured order. From the stack with no layer, which wasn't the check's zero, they were 0.20 V off. The measured values were interpolated or scaled from other doses, and the other elements and quantities are unchecked at this one. No measured shift was compared for Nb.", "limits": "There is no silicon channel, gate metal or fixed charge, and the layer was put at the interface by hand. The potentials have no explicit long-range electrostatics. PET-MAD's energies favour large dipoles more than r²SCAN's do, so it probably exaggerates differences between layers. The slab's free faces can set its gap. The melt's height is fixed by an assumed volume for each oxide, which the added thickness mostly repeats.", "note": "This is one small glass. Its step scatters from glass to glass by 0.6 to 1.2 V, depending on the layer, so only the mean of many is a prediction. A state's shares are as the DFT code divides it among the atoms, and another division would give other shares.", "zero_of_the_shifts": "The blank only adds HfO₂ to HfO₂, which should shift nothing, yet its vacuum step lies 0.41 ± 0.05 V from that of the stack with no layer, for an unknown cause. So the zero of these shifts is unsure by about that much, and those from the blank were mostly more negative than the measured ones.", "threshold_shift_of_all_cells_V": {"mean": -0.447, "standard_error": 0.063, "cells": 127, "mean_from_the_stack_with_no_layer": -0.03}, "r2SCAN": {"vacuum_step_hafnia_less_silica_eV": 0.425, "slab_gap_eV": 3.059, "highest_filled_state_shares": {"O": 0.95, "Si": 0.0, "Hf": 0.05, "Nb": 0.0}, "lowest_empty_state_shares": {"O": 0.29, "Si": 0.0, "Hf": 0.01, "Nb": 0.69}, "threshold_shift_V": -2.174, "largest_force_left_eV_per_angstrom": 0.109, "dopants": {"Nb": {"effective_coordination_number": 4.48, "oxygen_bond_angstrom": 1.904, "share_of_its_oxygens_on_Si": 0.24, "share_of_its_oxygens_on_Hf": 0.24}}, "Si_O_Si_bridges": 43, "oxygens_on_one_Si": 9, "O_O_bonds": 0}, "structure_from_the_learned_potentials": {"cell_angstrom": [10.5, 10.5, 32.0], "elements": "O Si O O O Si Si Si Si O O Si O O O O Si O O O O O O Si O Si O O O O O Si O O O O Si O O Si O O Si O Si Si O O O Si Si Si Si O Si Si O Si O O O Si Si O O O O O O O O O O Hf O O O Hf Hf Hf O O O Hf O O O O Hf Hf Hf Hf O Hf Hf O O O O O Hf Hf O O O Hf Hf Hf O O O O O O O Hf O O O O O O O Hf O O Hf Hf Hf O O Hf O O O O Hf O O O O O O Hf O O O Nb O Nb O O Nb O O Nb Nb O O O O O O O Nb O O O O O Nb O O O Nb O Nb O O O O Nb O Nb O Nb", "tags": "100111011111110000011000110101110111101010111000010100011101000001110001222211122121211111112122112221212221222211121112211212122111221122112212111111111111111111111111111111111111111111", "positions_angstrom": [[8.585, 3.768, 16.315], [4.524, 10.298, 6.106], [1.972, 4.996, 6.652], [3.089, 0.186, 9.764], [0.3, 4.838, 14.768], [4.454, 2.342, 11.902], [3.104, 3.962, 7.222], [1.554, 8.449, 12.244], [5.724, 9.968, 11.488], [0.656, 8.27, 10.866], [9.032, 5.721, 12.908], [0.142, 1.753, 12.358], [2.903, 1.928, 11.929], [7.413, 2.388, 10.242], [4.598, 0.019, 7.744], [3.506, 0.895, 5.443], [0.924, 6.164, 7.117], [7.426, 4.479, 6.499], [9.435, 8.549, 8.816], [0.759, 8.635, 13.639], [7.258, 10.404, 11.65], [1.912, 10.171, 7.048], [0.801, 6.593, 8.686], [9.848, 1.529, 6.45], [2.474, 9.775, 12.065], [8.233, 6.184, 11.614], [3.828, 8.836, 5.882], [6.056, 2.125, 15.446], [4.62, 3.964, 6.555], [5.122, 3.004, 13.186], [4.419, 5.932, 10.54], [10.337, 7.505, 9.701], [3.237, 8.404, 8.4], [5.065, 0.909, 11.576], [4.755, 3.257, 10.588], [4.962, 6.388, 12.998], [2.339, 0.587, 11.144], [7.57, 10.186, 7.699], [7.204, 7.361, 12.0], [2.565, 8.672, 6.926], [9.032, 1.749, 12.187], [9.697, 3.078, 6.857], [8.118, 1.12, 11.054], [5.296, 8.974, 12.658], [6.026, 7.6, 13.109], [2.15, 1.126, 6.326], [9.974, 0.565, 7.763], [9.91, 5.659, 6.733], [6.497, 2.114, 7.086], [4.514, 4.565, 9.741], [7.138, 0.727, 6.516], [6.099, 3.413, 14.413], [8.919, 4.444, 7.205], [8.658, 4.427, 8.824], [4.135, 9.626, 9.029], [7.485, 3.926, 9.807], [5.336, 9.282, 10.043], [3.701, 6.062, 12.058], [6.092, 4.233, 8.701], [0.793, 1.066, 11.013], [2.488, 2.455, 7.222], [8.942, 10.105, 8.582], [6.124, 3.7, 7.158], [1.508, 7.546, 6.443], [8.492, 1.073, 5.671], [7.306, 4.945, 11.006], [8.955, 0.335, 9.969], [9.246, 6.564, 10.426], [3.309, 4.565, 8.687], [6.03, 0.002, 5.57], [0.724, 1.404, 5.593], [3.004, 4.629, 12.291], [3.557, 2.619, 24.739], [5.308, 3.736, 25.02], [0.061, 5.146, 24.539], [5.301, 5.107, 26.489], [0.15, 9.331, 20.854], [7.13, 0.186, 22.416], [7.002, 5.481, 22.446], [7.06, 1.153, 26.13], [7.058, 10.396, 24.548], [7.043, 5.941, 17.835], [1.806, 10.356, 26.502], [5.439, 2.768, 21.331], [7.055, 7.87, 24.731], [5.391, 9.232, 22.687], [1.794, 9.267, 22.901], [7.395, 9.572, 20.611], [1.751, 7.884, 21.253], [3.612, 0.156, 22.45], [10.497, 5.378, 22.487], [1.596, 2.926, 20.892], [3.546, 5.147, 24.539], [8.774, 2.762, 21.221], [8.811, 3.734, 25.023], [8.804, 5.109, 26.49], [5.315, 1.31, 22.775], [6.516, 0.779, 18.093], [8.813, 10.357, 26.5], [5.308, 10.357, 26.503], [5.305, 8.987, 25.03], [3.502, 5.282, 22.379], [3.554, 10.395, 24.546], [3.361, 9.294, 20.947], [0.06, 2.62, 24.741], [3.551, 6.398, 26.124], [1.808, 3.737, 25.027], [0.133, 0.205, 22.354], [0.059, 10.397, 24.542], [0.054, 7.871, 24.734], [5.311, 2.3, 26.55], [1.8, 7.55, 26.554], [8.833, 1.256, 22.722], [5.209, 6.491, 22.622], [8.709, 3.004, 19.144], [3.559, 1.15, 26.13], [0.988, 3.818, 17.292], [8.731, 6.522, 22.71], [2.486, 5.957, 17.247], [1.81, 2.299, 26.557], [5.306, 7.547, 26.552], [4.868, 6.916, 16.559], [7.072, 1.576, 20.918], [7.053, 6.4, 26.119], [8.751, 3.997, 22.921], [7.05, 5.146, 24.535], [5.171, 7.917, 21.101], [8.806, 8.988, 25.026], [0.06, 1.148, 26.13], [2.005, 1.304, 22.257], [9.335, 0.142, 18.406], [8.827, 7.958, 21.196], [7.062, 2.621, 24.736], [8.801, 7.55, 26.551], [1.825, 6.501, 22.714], [1.745, 3.994, 22.825], [1.804, 8.988, 25.027], [3.553, 7.87, 24.74], [5.331, 4.013, 22.944], [6.986, 4.122, 20.969], [1.804, 5.108, 26.501], [8.809, 2.3, 26.557], [8.783, 9.241, 22.818], [0.054, 6.402, 26.124], [1.078, 0.911, 16.356], [8.41, 6.358, 15.608], [3.92, 0.935, 17.516], [2.014, 2.328, 17.179], [9.067, 10.173, 15.032], [1.79, 4.098, 13.782], [10.371, 4.068, 20.988], [1.203, 7.496, 19.036], [8.94, 4.903, 14.67], [3.516, 6.768, 20.829], [6.99, 7.015, 20.901], [1.06, 5.604, 18.442], [3.891, 5.342, 16.169], [7.573, 3.744, 13.878], [4.271, 1.098, 20.451], [1.994, 9.914, 18.77], [2.369, 2.849, 14.87], [7.189, 8.789, 17.221], [9.659, 5.514, 18.337], [3.649, 3.671, 21.067], [5.471, 2.149, 17.218], [0.601, 0.902, 13.633], [2.576, 7.193, 12.167], [0.535, 3.304, 12.552], [10.47, 1.599, 20.887], [6.528, 7.732, 14.602], [6.758, 7.172, 16.454], [3.813, 3.439, 16.984], [9.028, 8.271, 19.075], [5.562, 4.653, 15.289], [7.696, 9.893, 18.714], [2.907, 5.56, 14.67], [8.193, 4.32, 18.023], [5.087, 9.002, 19.156], [6.243, 3.459, 18.185], [10.494, 6.805, 21.045], [2.027, 2.114, 19.02], [3.794, 10.331, 19.137], [0.321, 8.822, 16.693], [0.232, 9.125, 18.471], [1.859, 4.778, 19.779], [0.26, 10.074, 14.997]]}, "structure_after_r2SCAN": {"cell_angstrom": [10.5, 10.5, 32.0], "elements": "O Si O O O Si Si Si Si O O Si O O O O Si O O O O O O Si O Si O O O O O Si O O O O Si O O Si O O Si O Si Si O O O Si Si Si Si O Si Si O Si O O O Si Si O O O O O O O O O O Hf O O O Hf Hf Hf O O O Hf O O O O Hf Hf Hf Hf O Hf Hf O O O O O Hf Hf O O O Hf Hf Hf O O O O O O O Hf O O O O O O O Hf O O Hf Hf Hf O O Hf O O O O Hf O O O O O O Hf O O O Nb O Nb O O Nb O O Nb Nb O O O O O O O Nb O O O O O Nb O O O Nb O Nb O O O O Nb O Nb O Nb", "tags": "100111011111110000011000110101110111101010111000010100011101000001110001222211122121211111112122112221212221222211121112211212122111221122112212111111111111111111111111111111111111111111", "positions_angstrom": [[8.71, 3.51, 16.279], [4.524, 10.298, 6.106], [1.972, 4.996, 6.652], [3.086, 0.164, 9.766], [0.385, 4.672, 14.799], [4.476, 2.274, 11.888], [3.104, 3.962, 7.222], [1.59, 8.363, 12.249], [5.746, 9.905, 11.481], [0.683, 8.236, 10.867], [9.086, 5.55, 12.893], [0.145, 1.641, 12.406], [2.928, 1.852, 11.954], [7.419, 2.368, 10.221], [4.598, 0.019, 7.744], [3.506, 0.895, 5.443], [0.924, 6.164, 7.117], [7.426, 4.479, 6.499], [9.435, 8.549, 8.816], [0.803, 8.508, 13.642], [7.272, 10.369, 11.622], [1.912, 10.171, 7.048], [0.801, 6.593, 8.686], [9.848, 1.529, 6.45], [2.518, 9.685, 12.06], [8.281, 6.111, 11.648], [3.828, 8.836, 5.882], [6.09, 1.868, 15.377], [4.62, 3.964, 6.555], [5.216, 2.909, 13.139], [4.463, 5.869, 10.567], [10.335, 7.496, 9.712], [3.237, 8.404, 8.4], [5.066, 0.836, 11.529], [4.731, 3.169, 10.54], [4.993, 6.342, 13.029], [2.353, 0.516, 11.174], [7.57, 10.186, 7.699], [7.268, 7.294, 12.048], [2.565, 8.672, 6.926], [9.042, 1.71, 12.181], [9.697, 3.078, 6.857], [8.124, 1.104, 11.05], [5.361, 8.91, 12.662], [6.083, 7.535, 13.149], [2.15, 1.126, 6.326], [9.974, 0.565, 7.763], [9.91, 5.659, 6.733], [6.497, 2.114, 7.086], [4.508, 4.515, 9.751], [7.138, 0.727, 6.516], [6.188, 3.202, 14.414], [8.919, 4.444, 7.205], [8.658, 4.427, 8.824], [4.135, 9.626, 9.029], [7.491, 3.911, 9.806], [5.337, 9.235, 10.026], [3.743, 5.983, 12.091], [6.092, 4.233, 8.701], [0.806, 0.97, 11.053], [2.488, 2.455, 7.222], [8.942, 10.105, 8.582], [6.124, 3.7, 7.158], [1.508, 7.546, 6.443], [8.492, 1.073, 5.671], [7.314, 4.916, 11.006], [8.97, 0.338, 9.96], [9.259, 6.544, 10.44], [3.309, 4.565, 8.687], [6.03, 0.002, 5.57], [0.724, 1.404, 5.593], [3.084, 4.534, 12.319], [3.548, 2.255, 24.772], [5.298, 3.371, 25.053], [0.051, 4.782, 24.571], [5.291, 4.742, 26.522], [0.16, 8.995, 20.868], [7.131, -0.16, 22.46], [7.0, 5.124, 22.477], [7.051, 0.788, 26.163], [7.049, 10.032, 24.581], [7.144, 5.672, 17.802], [1.797, 9.992, 26.535], [5.43, 2.416, 21.37], [7.045, 7.506, 24.764], [5.386, 8.88, 22.707], [1.79, 8.909, 22.925], [7.414, 9.231, 20.652], [1.755, 7.534, 21.296], [3.614, -0.204, 22.492], [10.488, 5.034, 22.522], [1.583, 2.577, 20.961], [3.536, 4.782, 24.572], [8.768, 2.413, 21.248], [8.802, 3.37, 25.056], [8.795, 4.745, 26.523], [5.309, 0.957, 22.812], [6.556, 0.476, 18.087], [8.803, 9.993, 26.533], [5.298, 9.993, 26.536], [5.296, 8.623, 25.063], [3.502, 4.932, 22.417], [3.545, 10.031, 24.579], [3.368, 8.946, 20.961], [0.05, 2.255, 24.774], [3.542, 6.033, 26.157], [1.799, 3.373, 25.06], [0.13, -0.152, 22.39], [0.05, 10.033, 24.575], [0.044, 7.507, 24.767], [5.302, 1.935, 26.582], [1.791, 7.186, 26.586], [8.83, 0.909, 22.744], [5.204, 6.147, 22.657], [8.743, 2.716, 19.144], [3.55, 0.786, 26.163], [1.14, 3.598, 17.283], [8.728, 6.174, 22.731], [2.709, 5.666, 17.44], [1.801, 1.935, 26.59], [5.296, 7.183, 26.585], [4.954, 6.685, 16.552], [7.067, 1.22, 20.939], [7.043, 6.036, 26.152], [8.728, 3.644, 22.945], [7.041, 4.781, 24.567], [5.166, 7.557, 21.14], [8.796, 8.623, 25.059], [0.05, 0.784, 26.163], [2.009, 0.944, 22.29], [9.371, -0.139, 18.5], [8.824, 7.603, 21.224], [7.052, 2.256, 24.769], [8.792, 7.185, 26.584], [1.82, 6.145, 22.747], [1.742, 3.637, 22.853], [1.794, 8.623, 25.06], [3.544, 7.506, 24.773], [5.328, 3.663, 22.971], [6.974, 3.77, 20.988], [1.795, 4.743, 26.533], [8.8, 1.936, 26.59], [8.792, 8.886, 22.845], [0.044, 6.037, 26.156], [1.156, 0.698, 16.356], [8.468, 6.136, 15.57], [3.965, 0.675, 17.561], [2.125, 2.066, 17.226], [9.101, 10.009, 15.123], [1.876, 3.933, 13.819], [10.36, 3.715, 21.036], [1.238, 7.206, 19.055], [9.027, 4.685, 14.658], [3.512, 6.416, 20.866], [6.987, 6.663, 20.933], [1.14, 5.306, 18.492], [3.99, 5.092, 16.228], [7.667, 3.514, 13.875], [4.273, 0.761, 20.482], [2.004, 9.66, 18.819], [2.461, 2.644, 14.841], [7.255, 8.531, 17.254], [9.746, 5.201, 18.345], [3.646, 3.326, 21.1], [5.545, 1.842, 17.18], [0.554, 0.758, 13.665], [2.595, 7.094, 12.153], [0.586, 3.181, 12.59], [10.473, 1.248, 20.922], [6.602, 7.625, 14.634], [6.836, 6.933, 16.462], [3.916, 3.145, 16.975], [9.042, 7.964, 19.089], [5.668, 4.444, 15.296], [7.729, 9.61, 18.78], [2.973, 5.369, 14.754], [8.277, 4.022, 17.998], [5.126, 8.692, 19.188], [6.329, 3.176, 18.091], [10.499, 6.464, 21.07], [2.051, 1.846, 19.05], [3.822, 10.009, 19.167], [0.36, 8.621, 16.727], [0.252, 8.838, 18.525], [1.828, 4.473, 19.872], [0.29, 9.901, 15.052]]}, "run_times": ["melt and quench of 2 cells with the learned potential PET-MAD, 64 runs (186 atoms): 3,165 to 6,610 s each on 4 vCPUs (AMD EPYC, Intel Xeon).", "r²SCAN relaxation, 128 runs (186 atoms): 113 to 1,153 s each on 16 vCPUs (AMD EPYC, Intel Xeon).", "HSE06 single point, 4 runs (186 atoms): 591 to 1,228 s each on 16 vCPUs (AMD EPYC, Intel Xeon)."]}